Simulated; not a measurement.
{"formula": "HfPt2Ag", "space_group": "P4/mmm", "property": "optical response and colour of a metal", "method": {"name": "r²SCAN", "program": "dft", "known_error": "In our tests on 21 metals, its reflectance near 633 nm missed the measured one by 4 percentage points in the median, but by 19 to 28 in copper, TiN and AuAl₂, and in an earlier test by 38 in VN."}, "notes": ["The spectrum is that of independent particles, without local fields or spin–orbit coupling. The free electrons' damping isn't calculated, but taken as 0.1 eV. The transitions between bands are smeared by 0.1 eV, and their lifetimes, which would smooth peaks and dips, are left out.", "A reflectance is a flat surface's at normal incidence, and the colour is that of its mirror reflection in daylight. They and ε are means over polarisations. The film is free-standing and has that mean ε, and the sunlight is AM1.5G. The sphere is far smaller than the wavelength, and a value for a range is a mean over photon energy.", "r²SCAN puts the filled d bands of Ag too high, so any transitions from them begin too low, in a true metal by some tenths of an eV.", "The lowest plasmon is taken as the first energy at which ε₁ rises through zero with an ε₂ under 2, or under 5 if that zero is sharp."], "values": {"unscreened_plasma_energy_of_free_electrons_eV": 5.08, "least_unscreened_plasma_energy_over_polarisations_eV": 3.73, "polarisation_of_plasmon_and_onset": "across c", "lowest_plasmon_eV": null, "interband_onset_eV": null, "reflectance_percent": {"450 nm": 52, "550 nm": 54, "633 nm": 46, "650 nm": 45}, "permittivity_at_633_nm": {"ε1": 16, "ε2": 17}, "interband_ε2": {"0.5 eV": 3.7, "0.75 eV": 5.8, "1 eV": 10, "1.25 eV": 11, "1.5 eV": 15, "2 eV": 18, "3 eV": 13, "5 eV": 14}, "colour_CIELAB": {"L*": 77, "a*": -6, "b*": 1, "C*": 6}, "sunlight_absorbed_by_an_opaque_piece_percent": 49, "daylight_through_a_10_nm_film_percent": 17, "width_of_hyperbolic_range_eV": 0.16, "absorption_of_a_small_sphere_in_water_um2_per_um3": {"400 to 700 nm": 11, "700 to 1350 nm": 6.9}, "mean_interband_ε2_from_800_to_2500_nm": 9.5}, "structure": {"cell": {"a": 3.437, "c": 5.744}, "sites": [["Hf", "1a", 0, 0, 0], ["Pt", "2h", 0.5, 0.5, 0.249], ["Ag", "1b", 0, 0, 0.5]], "relaxed_in": "r²SCAN", "starting_structure": "a calculated one from the Alexandria database"}, "ground_state": {"method": "r²SCAN", "program": "dft", "energy_above_hull_meV_per_atom": 61, "magnetic_order": "none"}, "notes_on_the_results": {"notes": ["The free electrons' plasma energy is 5.08 eV (5.6 across c and 3.7 along c). The plasmon is given for light polarised across c, where the crystal conducts best. That polarisation's ε₁ first rises through zero at 1.27 eV, but with an ε₂ of 10 that is too damped to count as a plasmon. That polarisation has no plasmon up to 24 eV.", "Up to 8 eV, the mean ε₂ of the transitions between bands has local peaks of 28 at 2.3 eV and 18 at 3.8 eV. For light polarised across c, the ε₂ of the transitions between bands is already over 1 at 0.3 eV, the lowest energy that is looked at, so no onset is given.", "At 633 nm, depending on the polarisation, it reflects 43% across c and 52% along c, a contrast of 9 points.", "Between 0.5 and 5 eV, a small sphere of it in water absorbs with its most prominent peak at 3.14 eV, where its cross-section for each volume is 22 μm² per μm³ and ε is −1.7 + 11i for the polarisation that absorbs most. By 5 eV that cross-section has risen further, to 36. The sphere's plasmon needs ε₁ near −3.5 and a small ε₂.", "From 0.78 eV to 0.94 eV the crystal is hyperbolic: ε₁ is negative for one polarisation and positive for another, and in both larger in size than ε₂. The loss matters least at 0.90 eV, where ε is −15 + 13i across c and 16 + 13i along c. Its lower end is set by the positive ε₁, and just beyond it ε is 11 + 11i along c. Its upper end is set by the negative ε₁, and just beyond it ε is −12 + 13i across c."]}, "run_times": {"this_property": ["r²SCAN single point with independent-particle optics (4 atoms, 810 k-points, 405-point k-mesh for the optics, 78 bands, k·p interpolation between the k-points): 40 s on 4 vCPUs (AMD EPYC)."]}}